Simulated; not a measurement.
{"title": "SiH₄(g) + Cl* → SiH₃* + HCl(g), at a surface Si atom on Cl-covered Si(110)", "sort": "exchange with a surface group", "process": "epitaxy on Si from the vapour, or its doping, pretreatment or contamination", "equation": "SiH₄(g) + Cl* → SiH₃* + HCl(g)", "surface": "Cl-covered Si(110): unreconstructed. Each dangling bond bears Cl. That layer is crowded, so taking an atom from it also relieves strain. The site is a surface Si atom. In the equation, * marks a group on the surface.", "molecules": ["silane"], "series": [{"series": "exchange with a surface group, as the reaction changes (crystal: Si; face: (110); cover of the other sites: Cl; at a surface Si atom)", "what_changes": "the reaction", "here": "SiH₄(g) + Cl* → SiH₃* + HCl(g)"}, {"series": "exchange with a surface group, as the face changes (reaction: SiH₄(g) + Cl* → SiH₃* + HCl(g); crystal: Si; cover of the other sites: Cl)", "what_changes": "the face", "here": "(110), at a surface Si atom"}, {"series": "exchange with a surface group, as the crystal changes (reaction: SiH₄(g) + Cl* → SiH₃* + HCl(g); face: (110); cover of the other sites: Cl)", "what_changes": "the crystal", "here": "Si, at a surface Si atom"}], "method": {"slab": "The slab has 5 atomic layers, and was built at the bulk's r²SCAN+rVV10 lattice constants. Its lowest layer is held, as is the underside's ending of H. The top's reconstruction and cover were chosen, and weren't tested against others. For this record DFT relaxed all but the 24 held atoms of the slab's 84 (Si₆₀H₁₂Cl₁₂), in a periodic cell of 11.53 by 10.87 Å at 90° (1.25 nm²) that is 27.5 Å high.", "dft": "Plane-wave PAW DFT in our DFT code, with a cutoff of 510 eV (around which the plane waves fade out), a 2×2 mesh of k-points shifted from Γ by 0.5 and 0.5 of a step, Gaussian smearing of 0.02 eV and a dipole correction. Each gas is one molecule in a box, at the same cutoff. Structures were converged on r²SCAN+rVV10's own forces, to 0.03 eV/Å unless a doubt says otherwise, by our optimiser, in which a learned potential only chooses the next point. Each energy is then a single point with a search for lower electronic states, magnetic ones included. The values in HSE06-D3(BJ), rev-vdW-DF2, RPBE and ωB97M-V are such single points on r²SCAN+rVV10's structures, and not those methods' own minima or saddles. RPBE has no dispersion term, so can put a state that dispersion binds, as it does a large adsorbed molecule, far too high.", "search": "Paths were searched with the potential PET-MAD (PET-MAD-S 1.6, learned from r²SCAN without spin), with D3(BJ) added. From 1 choice of reacting atoms it relaxed 97 poses with the bonds half made, tried to climb from 3 of them to saddles, and drove the bonds from 10 other starts, and found 10 paths, repeats included. One of the lowest paths was then tried in DFT. Each saddle has a negative curvature in DFT, and was followed down on both sides. A lower path, or another reaction altogether, may exist. Any barrier between the gas and the path's start wasn't searched for in DFT.", "clusters": "A value “on a cluster” is the slab's in ωB97M-V, plus the named method's less ωB97M-V's on H13ClSi5, which is cut from each structure around the reacting atoms, with H on its 9 cut bonds. A gas is its own cluster. Those runs are our DFT code's, all-electron and scalar-relativistic, with the functionals in x2c-TZVPPall with added diffuse functions, and with no counterpoise correction. CCSD(T) is on restricted Hartree–Fock orbitals, with a frozen core and frozen natural orbitals, in x2c-TZVPPall, and MP2 adds the step to x2c-QZVPPall with diffuse functions, without extrapolating. Whatever the cluster leaves out, such as most of a molecule's binding by dispersion, stays the hybrid's. As a test of the cut, the change from r²SCAN+rVV10 to ωB97M-V in the barrier differs by 0.18 eV between cluster and slab, or 5% of that value.", "zero_point_terms": "They are harmonic, from the vibrations of 10 atoms at and around the reacting bonds, with all the others held. Each is for r²SCAN+rVV10's own states, and needn't suit a method whose value is between others.", "warnings": "The optimiser's points go through the program's interface for dynamics, which can warn of a trajectory's energy whenever the search jumps to an unrelated structure. A real change of electronic state at a given structure shows against its single point, and is then listed as a doubt."}, "known_errors": ["This sort of step hasn't been checked against measurements. Where 17 of our saddles' energies from the gas were set against experiments, mostly for small molecules on silicon and metals, r²SCAN+rVV10 was off by 0.38 eV on average (70% of their mean size), and too low in 16. On the same structures the error was 0.30 eV (55%) in rev-vdW-DF2, 0.28 eV (51%) in RPBE.", "In 94 random steps of this kind, a second search with two to four times the tries found a path more than 0.1 eV lower, or one with no barrier, in 6, where barriers averaged 1.0 eV. Six slower ones hadn't ended, and neither search can find a mechanism that wasn't among its routes.", "On our structures, mostly of non-metals, VASP's single points repeated 133 of r²SCAN+rVV10's barriers to 0.008 eV on average (1% of their mean size), and 159 reaction energies to 0.012 eV (1%). A finer k-mesh moved such values by under 0.01 eV on average (under 1%), and by 0.17 eV at most.", "Energies are electronic ones, extrapolated to no smearing, with no zero-point, thermal or entropy terms and no spin–orbit coupling. They hold for this slab and coverage, and the slab's size wasn't varied for this case."], "reacting_bonds": {"site_and_mechanism": "the two bonds swap partners", "bonds_to_form": ["Si85–Si5", "H86–Cl83"], "bonds_to_break": ["Si85–H86", "Si5–Cl83"]}, "outcome": "One saddle was found on the path.", "values": [{"quantity": "barrier", "definition": "The energy of the saddle less that of the path's start.", "eV": {"r²SCAN+rVV10": 3.61, "CCSD(T) on a cluster": 3.75, "HSE06-D3(BJ)": 3.53, "rev-vdW-DF2": 3.38, "RPBE": 4.25, "ωB97M-V": 3.77}, "agreement": "The slab's 4 methods with dispersion span 0.39 eV, or 11% of r²SCAN+rVV10's value.", "zero_point_term_to_add_eV": {"r²SCAN+rVV10": -0.04}}, {"quantity": "saddle's energy from the gas", "definition": "The energy of the saddle less that of the reactants apart. It's negative where the saddle lies below the gas's level.", "eV": {"r²SCAN+rVV10": 3.45, "CCSD(T) on a cluster": 3.57, "HSE06-D3(BJ)": 3.33, "rev-vdW-DF2": 3.22, "RPBE": 4.33, "ωB97M-V": 3.58}, "agreement": "The slab's 4 methods with dispersion agree on the sign, and span 0.36 eV, or 10% of r²SCAN+rVV10's value. RPBE, without dispersion, has the same sign as r²SCAN+rVV10.", "zero_point_term_to_add_eV": {"r²SCAN+rVV10": -0.02}}, {"quantity": "reverse barrier", "definition": "The energy of the saddle less that of the path's end.", "eV": {"r²SCAN+rVV10": 2.97, "CCSD(T) on a cluster": 3.21, "HSE06-D3(BJ)": 2.96, "rev-vdW-DF2": 2.81, "RPBE": 3.47, "ωB97M-V": 3.16}, "agreement": "The slab's 4 methods with dispersion span 0.35 eV, or 12% of r²SCAN+rVV10's value.", "zero_point_term_to_add_eV": {"r²SCAN+rVV10": -0.04}}, {"quantity": "largest rise", "definition": "Each method's own largest rise from one state to a later one, between the reactants and the products, among the states that it calculated. In r²SCAN+rVV10 it's from the path's start to the saddle.", "eV": {"r²SCAN+rVV10": 3.61, "CCSD(T) on a cluster": 3.75, "HSE06-D3(BJ)": 3.53, "rev-vdW-DF2": 3.38, "RPBE": 4.33, "ωB97M-V": 3.77}, "agreement": "The slab's 4 methods with dispersion span 0.39 eV, or 11% of r²SCAN+rVV10's value.", "zero_point_term_to_add_eV": {"r²SCAN+rVV10": -0.04}}, {"quantity": "adsorption energy", "definition": "The energy of the path's start less that of the reactants apart. It's negative where the gas binds, before it reacts. Only places near the reacting sites were searched.", "eV": {"r²SCAN+rVV10": -0.15, "CCSD(T) on a cluster": -0.18, "HSE06-D3(BJ)": -0.2, "rev-vdW-DF2": -0.16, "RPBE": 0.08, "ωB97M-V": -0.19}, "agreement": "The slab's 4 methods with dispersion agree on the sign, and span 0.05 eV, or 33% of r²SCAN+rVV10's value. RPBE, without dispersion, has the opposite sign to r²SCAN+rVV10.", "zero_point_term_to_add_eV": {"r²SCAN+rVV10": 0.02}}, {"quantity": "reaction energy", "definition": "The energy of the products apart less that of the reactants apart. It's negative where the step releases energy. The surface after was relaxed from this path's end, and may not be in its lowest form.", "eV": {"r²SCAN+rVV10": 0.67, "CCSD(T) on a cluster": 0.55, "HSE06-D3(BJ)": 0.58, "rev-vdW-DF2": 0.59, "RPBE": 0.8, "ωB97M-V": 0.61}, "agreement": "The slab's 4 methods with dispersion agree on the sign, and span 0.09 eV, or 13% of r²SCAN+rVV10's value. RPBE, without dispersion, has the same sign as r²SCAN+rVV10.", "zero_point_term_to_add_eV": {"r²SCAN+rVV10": 0.0}}, {"quantity": "reaction energy before anything leaves", "definition": "The energy of the path's end less that of the reactants apart.", "eV": {"r²SCAN+rVV10": 0.48, "CCSD(T) on a cluster": 0.36, "HSE06-D3(BJ)": 0.37, "rev-vdW-DF2": 0.41, "RPBE": 0.86, "ωB97M-V": 0.42}, "agreement": "The slab's 4 methods with dispersion agree on the sign, and span 0.11 eV, or 23% of r²SCAN+rVV10's value. RPBE, without dispersion, has the same sign as r²SCAN+rVV10.", "zero_point_term_to_add_eV": {"r²SCAN+rVV10": 0.03}}, {"quantity": "desorption energy of what leaves", "definition": "The energy of the products apart less that of the path's end. It includes the surface's relaxation afterwards, and no barrier to it was searched for.", "eV": {"r²SCAN+rVV10": 0.19, "CCSD(T) on a cluster": 0.19, "HSE06-D3(BJ)": 0.21, "rev-vdW-DF2": 0.18, "RPBE": -0.06, "ωB97M-V": 0.19}, "agreement": "The slab's 4 methods with dispersion agree on the sign, and span 0.03 eV, or 16% of r²SCAN+rVV10's value. RPBE, without dispersion, has the opposite sign to r²SCAN+rVV10.", "zero_point_term_to_add_eV": {"r²SCAN+rVV10": -0.03}}], "rate_constants": {"about": "log₁₀ of rates in s⁻¹ over one saddle at one site, by harmonic transition-state theory. Each takes its method's energies, and r²SCAN+rVV10's quantum vibrations of the atoms that the zero-point terms cover, with those under 50 cm⁻¹ raised to that. The spread is that of the methods with dispersion. It isn't the whole error, since tunnelling, other paths, anharmonic motion and the other atoms' entropy are left out. None is given where a barrier is too low for the theory, or from a molecule that the method binds by under 3kT. They haven't been checked against measurements, and aren't rates of growth or etching.", "tables": [{"of": "From the gas over the saddle. It's for a free site and an ideal gas at 1 Torr, and holds while adsorbed molecules mostly desorb again. None is given where they would mostly fill the site.", "rates": [{"celsius": 400, "log10_per_second": {"r²SCAN+rVV10": -23.6, "CCSD(T) on a cluster": -24.5, "HSE06-D3(BJ)": -22.7, "rev-vdW-DF2": -21.8, "RPBE": -30.1, "ωB97M-V": -24.6}, "spread_in_decades": 2.8}, {"celsius": 600, "log10_per_second": {"r²SCAN+rVV10": -17.5, "CCSD(T) on a cluster": -18.2, "HSE06-D3(BJ)": -16.8, "rev-vdW-DF2": -16.2, "RPBE": -22.6, "ωB97M-V": -18.3}, "spread_in_decades": 2.1}, {"celsius": 800, "log10_per_second": {"r²SCAN+rVV10": -13.7, "CCSD(T) on a cluster": -14.2, "HSE06-D3(BJ)": -13.1, "rev-vdW-DF2": -12.6, "RPBE": -17.8, "ωB97M-V": -14.3}, "spread_in_decades": 1.7}, {"celsius": 1000, "log10_per_second": {"r²SCAN+rVV10": -11.0, "CCSD(T) on a cluster": -11.5, "HSE06-D3(BJ)": -10.5, "rev-vdW-DF2": -10.1, "RPBE": -14.5, "ωB97M-V": -11.6}, "spread_in_decades": 1.5}]}, {"of": "From the path's start over the saddle. The molecule can desorb instead, so this doesn't rank gases by how readily they react.", "rates": [{"celsius": 400, "log10_per_second": {"r²SCAN+rVV10": null, "CCSD(T) on a cluster": null, "HSE06-D3(BJ)": -15.8, "rev-vdW-DF2": null, "RPBE": null, "ωB97M-V": null}}]}, {"of": "Backwards from the path's end over the saddle. The molecule can desorb instead, so this doesn't rank gases by how readily they react.", "rates": [{"celsius": 400, "log10_per_second": {"r²SCAN+rVV10": null, "CCSD(T) on a cluster": null, "HSE06-D3(BJ)": -11.0, "rev-vdW-DF2": null, "RPBE": null, "ωB97M-V": null}}]}]}, "states": {"about": "All of these are r²SCAN+rVV10's, unless a key names another method. An atom's number is its place in the cell, and a bonded neighbour is any atom within about 1.3 times the sum of the covalent radii, which at a saddle can be a mere contact. Energies count from the surface before the step, with any arriving gas far away. An imaginary wavenumber is from DFT's curvature along a direction that the optimiser's model gave, so its size is a lower limit. Stiff vibrations are the harmonic ones above 1300 cm⁻¹, of the atoms around the reacting bonds alone. Bader's charges are left out where their basins were doubtful, and on a slab with covalent bonds between like atoms, where their signs can mislead. Löwdin's are on another scale, and are too positive by the electrons that their orbitals miss, as their mean shows. A slab's gap and edges are those of the whole thin slab at its k-points, surface states and underside included, so they aren't the material's own. Those points omit Γ, so they can overstate even the slab's gap, and serve only to compare states. Where a molecule has no bound empty level, its LUMO is a state of its box. The dipole is the whole cell's, and is positive where its positive end is on top.", "in_order": [{"state": "the surface before the step", "is": "a minimum", "lengths_Å": {"Si5–Cl83": 2.05}, "bonded_neighbours_Å": {"Si5": "Cl83 2.05, Si3 2.32, Si2 2.32, Si17 2.34", "Cl83": "Si5 2.05"}, "loewdin_charges_e": {"Si5": 0.34, "Cl83": -0.18, "mean of all atoms": 0.05}, "gap_eV": {"r²SCAN+rVV10": 2.05, "HSE06-D3(BJ)": 2.49}, "band_edges_from_the_vacuum_eV": {"r²SCAN+rVV10": {"highest_filled": -6.44, "lowest_empty": -4.39}, "HSE06-D3(BJ)": {"highest_filled": -6.77, "lowest_empty": -4.28}}, "dipole_e_Å": -0.85}, {"state": "the arriving gas", "is": "a molecule of SiH₄", "lengths_Å": {"Si85–H86": 1.48}, "stiff_vibrations_per_cm": [2237, 2242, 2243, 2244], "bonded_neighbours_Å": {"Si85": "H88 1.48, H87 1.48, H86 1.48, H89 1.48", "H86": "Si85 1.48"}, "loewdin_charges_e": {"Si85": 0.56, "H86": -0.08, "mean of all atoms": 0.05}, "homo_lumo_gap_eV": {"r²SCAN+rVV10": 8.81, "HSE06-D3(BJ)": 9.0}}, {"state": "the path's start", "is": "a minimum", "energy_eV": -0.15, "lengths_Å": {"Si85–Si5": 5.31, "H86–Cl83": 4.19, "Si85–H86": 1.48, "Si5–Cl83": 2.05}, "stiff_vibrations_per_cm": [2230, 2236, 2237, 2238], "bonded_neighbours_Å": {"Si5": "Cl83 2.05, Si3 2.32, Si2 2.32, Si17 2.33", "Cl83": "Si5 2.05", "Si85": "H87 1.48, H89 1.48, H88 1.48, H86 1.48", "H86": "Si85 1.48"}, "loewdin_charges_e": {"Si5": 0.34, "Cl83": -0.18, "Si85": 0.54, "H86": -0.09, "mean of all atoms": 0.05}, "gap_eV": {"r²SCAN+rVV10": 2.05, "HSE06-D3(BJ)": 2.49}, "dipole_e_Å": -0.86}, {"state": "the saddle", "is": "a saddle", "energy_eV": 3.45, "lengths_Å": {"Si85–Si5": 2.69, "H86–Cl83": 1.52, "Si85–H86": 1.88, "Si5–Cl83": 3.1}, "angles_deg": {"H86–Si85–Si5": 41, "Cl83–Si5–Si85": 62, "Si85–H86–Cl83": 125, "Si5–Cl83–H86": 21}, "imaginary_wavenumber_per_cm": 280, "stiff_vibrations_per_cm": [2262, 2290, 2307], "bonded_neighbours_Å": {"Si5": "H86 1.77, Si3 2.31, Si2 2.31, Si17 2.40, Si85 2.69", "Cl83": "H86 1.52", "Si85": "H88 1.47, H87 1.47, H89 1.47, H86 1.88, Si5 2.69", "H86": "Cl83 1.52, Si5 1.77, Si85 1.88"}, "loewdin_charges_e": {"Si5": 0.07, "Cl83": -0.22, "Si85": 0.58, "H86": 0.11, "mean of all atoms": 0.05}, "gap_eV": {"r²SCAN+rVV10": 1.99, "HSE06-D3(BJ)": 2.44}, "dipole_e_Å": -0.64}, {"state": "the path's end", "is": "a minimum", "energy_eV": 0.48, "lengths_Å": {"Si85–Si5": 2.4, "H86–Cl83": 1.29, "Si85–H86": 4.01, "Si5–Cl83": 5.87}, "stiff_vibrations_per_cm": [2264, 2286, 2302, 2873], "bonded_neighbours_Å": {"Si5": "Si3 2.33, Si2 2.33, Si17 2.39, Si85 2.40", "Cl83": "H86 1.29", "Si85": "H89 1.47, H87 1.47, H88 1.48, Si5 2.40", "H86": "Cl83 1.29"}, "loewdin_charges_e": {"Si5": -0.03, "Cl83": -0.2, "Si85": 0.47, "H86": 0.25, "mean of all atoms": 0.05}, "gap_eV": {"r²SCAN+rVV10": 2.03, "HSE06-D3(BJ)": 2.47}, "dipole_e_Å": -0.94}, {"state": "the surface after the step", "is": "a minimum", "lengths_Å": {"Si85–Si5": 2.4}, "stiff_vibrations_per_cm": [2256, 2288, 2301], "bonded_neighbours_Å": {"Si5": "Si2 2.33, Si3 2.33, Si17 2.38, Si85 2.40", "Si85": "H89 1.47, H87 1.47, H88 1.48, Si5 2.40"}, "loewdin_charges_e": {"Si5": -0.02, "Si85": 0.46, "mean of all atoms": 0.05}, "gap_eV": {"r²SCAN+rVV10": 2.03, "HSE06-D3(BJ)": 2.46}, "band_edges_from_the_vacuum_eV": {"r²SCAN+rVV10": {"highest_filled": -6.27, "lowest_empty": -4.25}, "HSE06-D3(BJ)": {"highest_filled": -6.58, "lowest_empty": -4.13}}, "dipole_e_Å": -0.74}, {"state": "the leaving gas", "is": "a molecule of HCl", "lengths_Å": {"H86–Cl83": 1.28}, "stiff_vibrations_per_cm": [2976], "bonded_neighbours_Å": {"Cl83": "H86 1.28", "H86": "Cl83 1.28"}, "loewdin_charges_e": {"Cl83": -0.19, "H86": 0.28, "mean of all atoms": 0.05}, "homo_lumo_gap_eV": {"r²SCAN+rVV10": 7.77, "HSE06-D3(BJ)": 8.29}}]}, "structures": {"about": "Positions in Å of the reacting groups and the atoms that hold them, with the vacuum along +z. The slab is periodic in its plane, so two bonded atoms may be printed a cell apart. The minima and saddles are r²SCAN+rVV10's.", "the path's start": "Si2 3.84 1.40 14.82; Si3 7.69 1.40 14.82; Si5 5.77 2.70 14.78; Si17 5.77 4.10 12.93; Cl83 5.77 3.58 16.63; Si85 5.76 1.72 20.00; H86 5.77 0.39 19.35; H87 4.55 2.47 19.59; H88 5.74 1.54 21.47; H89 6.97 2.48 19.62", "the saddle": "Si2 3.76 1.32 14.82; Si3 7.77 1.32 14.82; Si5 5.77 2.47 14.92; Si17 5.76 4.06 13.11; Cl83 5.75 5.34 16.11; Si85 5.77 2.72 17.60; H86 5.76 3.82 16.07; H87 4.54 3.44 17.99; H88 5.78 1.35 18.11; H89 6.99 3.45 17.98", "the path's end": "Si2 3.88 1.40 14.77; Si3 7.65 1.39 14.75; Si5 5.77 2.73 15.06; Si17 5.77 4.04 13.07; Cl83 5.59 6.31 19.70; Si85 5.75 2.96 17.45; H86 5.66 6.82 18.53; H87 4.46 3.48 17.93; H88 5.89 1.56 17.89; H89 6.88 3.74 17.99"}, "run_times": ["relaxations with the learned potential PET-MAD and D3(BJ) (84 atoms): 43 s on 8 vCPUs (AMD EPYC).", "search for the step's paths with the learned potential PET-MAD and D3(BJ) (89 atoms): 1,380 s on 16 vCPUs (Intel Xeon).", "r²SCAN+rVV10 relaxation in our DFT code, with the learned potential PET-MAD choosing the steps, 3 runs (84 to 89 atoms): 34 to 53 s each on 16 vCPUs (AMD EPYC).", "r²SCAN+rVV10 single point in our DFT code, with a search for lower electronic states, 6 runs (84 to 89 atoms): 54 to 95 s each on 16 vCPUs (AMD EPYC, Intel Xeon).", "r²SCAN+rVV10 relaxation of a molecule in our DFT code, with the learned potential PET-MAD choosing the steps, 2 runs (2 to 5 atoms): 19 to 35 s each on 8 vCPUs (AMD EPYC, Intel Xeon).", "r²SCAN+rVV10 single point of a molecule in our DFT code, with a search for lower electronic states, 2 runs (2 to 5 atoms): 15 to 20 s each on 8 vCPUs (AMD EPYC).", "r²SCAN+rVV10 search for saddles and their ends in our DFT code, with the learned potential PET-MAD choosing the steps (89 atoms): 457 s on 16 vCPUs (AMD EPYC).", "rev-vdW-DF2 single point of a molecule in our DFT code, with a search for lower electronic states, 2 runs (2 to 5 atoms): 10 to 11 s each on 8 vCPUs (AMD EPYC).", "RPBE single point of a molecule in our DFT code, with a search for lower electronic states, 2 runs (2 to 5 atoms): 6 s each on 8 vCPUs (AMD EPYC).", "HSE06-D3(BJ) single point of a molecule in our DFT code, with a search for lower electronic states, 2 runs (2 to 5 atoms): 11 to 15 s each on 8 vCPUs (AMD EPYC).", "ωB97M-V single point of a molecule in our DFT code, with a search for lower electronic states, 2 runs (2 to 5 atoms): 30 to 37 s each on 8 vCPUs (AMD EPYC).", "rev-vdW-DF2 single point in our DFT code, with a search for lower electronic states (84 atoms): 50 s on 16 vCPUs (AMD EPYC).", "RPBE single point in our DFT code, with a search for lower electronic states (84 atoms): 40 s on 16 vCPUs (AMD EPYC).", "HSE06-D3(BJ) single point in our DFT code, with a search for lower electronic states (84 atoms): 14 s on one H200.", "ωB97M-V single point in our DFT code, with a search for lower electronic states (84 atoms): 48 s on one H200.", "rev-vdW-DF2 single points on 4 structures in our DFT code, with a search for lower electronic states (89 atoms): 325 s on 16 vCPUs (AMD EPYC).", "RPBE single points on 4 structures in our DFT code, with a search for lower electronic states (89 atoms): 203 s on 16 vCPUs (AMD EPYC).", "HSE06-D3(BJ) single points on 4 structures in our DFT code, with a search for lower electronic states (89 atoms): 52 s on one H200.", "ωB97M-V single points on 4 structures in our DFT code, with a search for lower electronic states (89 atoms): 156 s on one H200.", "r²SCAN+rVV10 force constants by finite differences in our DFT code, 5 runs (84 to 89 atoms): 261 to 555 s each on 16 vCPUs (AMD EPYC).", "r²SCAN+rVV10 force constants by finite differences in our DFT code, 2 runs (2 to 5 atoms): 22 to 48 s each on 8 vCPUs (AMD EPYC).", "single points of a molecule or a capped cluster in HSE06-D3(BJ), ωB97M-V, r²SCAN+rVV10, in a triple-zeta basis, in our DFT code, 7 runs (2 to 19 atoms): 3 to 22 s each on 8 vCPUs (AMD EPYC, Intel Xeon).", "CCSD(T) of a molecule or a capped cluster in a triple-zeta basis, with MP2 in a quadruple-zeta one, in our DFT code, 4 runs (2 to 17 atoms): 4 to 118 s each on 8 vCPUs (AMD EPYC).", "CCSD(T) of a molecule or a capped cluster in a triple-zeta basis, with MP2 in a quadruple-zeta one, in our DFT code, 3 runs (19 atoms): 41 to 102 s each on 16 vCPUs (AMD EPYC)."]}